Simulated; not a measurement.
{"subject": "A step of wet etching: the Al–N bond of Al(OH)₂(H₂O)–NH₂, attacked in water by HBr, with 3 further water molecules", "context": "The cluster is a free molecule that stands for one site of AlN, with no lattice to hold it. A metal starts with at most four neighbours here, fewer than it has in many solids, and so may react far more easily than its film. Its levels include its uptake of water, which is taken to be fast, so they aren't like for like with a nonmetal's. It can take up only the case's own few waters, which it shares with any second metal, so it may still have too few. The etchant is met in hydrobromic acid. Clusters and etchants are crossed systematically, so this needn't be a workable etch, and one step's rate isn't a film's etch rate.", "cluster_smiles": "[OH][Al:1]([OH])(<-[OH2])[NH2:2]", "etchant_smiles": "[BrH:3]", "numbered_atoms": "1 is the centre, 2 leaves it, and 3 or an atom like it attacks. Protons on N, O, S and halogens are free to move, so the names are of the starting forms.", "total_charge": 0, "method": {"search": "A learned potential (OrbMol-v2), with a correction for the solvent that we fitted to DFT, searched at random for the complexes, intermediates and saddles, with protons passing directly or by way of the other molecules. It kept only paths on which the named etchant breaks the named bond, though a water may bind the centre too, and which leave the cluster's other bonds whole. So an attack by another of the molecules, on another bond or on a capping group may be faster. Most of that search ran on a quicker network that we taught to copy the potential, which then refined the lowest. A second search tried more of the waters on each metal, and other ways of sharing them and their protons, at the minima and saddles of the likelier paths, and a third did so again at those that then seemed to decide the barrier. DFT converged those that seemed clearly lower, and ωB97M-V chose among them. B3LYP-D4 binds each of a metal's ligands about 10 kJ/mol more weakly than ωB97M-V. That, and its liking for H₃O⁺, were then allowed for in choosing those forms, the paths and the side wells. All structures are closed shells, so no path by way of radicals, or of the solid's own electrons and holes, was searched.", "structures_and_vibrations": "B3LYP-D4 in PySCF, in a C-PCM continuum of water with SMD's radii (but at least 2 Å for metals), then converged the lowest candidates, followed each saddle downhill to both its ends by relaxations in short steps, and gave the vibrations, by differences of its forces. Its basis is def2-SVP on H to F, and def2-TZVP on heavier atoms without the main groups' f functions, with diffuse functions on N, chalcogens and halogens. Every structure, vibration and energy here is from DFT or beyond. ", "energies": "Final energies are single points by PySCF, in the def2-TZVPD basis with density fitting, in SMD's continuum of water at 25 °C, with SMD18's radii for Br and I and at least 2 Å for each metal. Elements past Kr have def2's scalar-relativistic core potentials, and there is no other relativity, no spin–orbit coupling and no counterpoise correction. The second continuum is C-PCM, with 1.2 times the van der Waals radii (1.32 Å for H, and at least 2.4 Å for metals) and no surface tensions. The values in a vacuum are on the same structures. There most ions with two or more negative charges don't bind their last electrons, which only the basis holds in. CCSD(T) is a composite estimate of its basis limit in a vacuum, with ωB97M-V's solvation energy added: Hartree–Fock in quadruple zeta, MP2's correlation extrapolated from triple and quadruple zeta (both by PySCF), and Psi4's DLPNO-CCSD(T) less its local MP2 in triple zeta, with its normal cut-offs, but for a tight one on pairs and looser ones on triples. The bases are jun-cc-pV(n+d)Z for H, B to F and Al to Cl, cc-pwCVnZ for the d block, and aug-cc-pwCVnZ less its highest diffuse shell for the heavier p block, with core potentials from Cu on. The d block's outer cores and the heavier p block's d shells are correlated, and other cores are frozen. On 14 small reactions of ours, the local approximation was 0.014 eV (0.6% of their mean size) from canonical CCSD(T) on average, and at most 0.04 eV (3%), and bound every complex a little too weakly.", "charges_and_bond_orders": "Charges, Wiberg's bond orders (both in intrinsic atomic orbitals) and frontier levels are ωB97M-V's in SMD. Atoms are numbered by their lines in that point's own structure, and angles are in degrees.", "free_energies": "A free energy adds to each method's energy the zero-point and thermal terms of a rigid rotor and harmonic oscillator, with Grimme's free-rotor entropy for soft modes, at 1 mol/L. Each state is the lowest arrangement that was found for it, with no symmetry number or entropy of conformers, so values are for one bond. Changes of conformer and of hydrogen bonds, the moves of protons away from an intermediate's centre or within the reactants' and products' complexes, and a metal's uptake of water are all taken to be fast.", "barriers_and_rates": "The barrier is the largest rise in free energy along the path, from the separate reactants, their complex, or any intermediate that is reached before that rise's top. B3LYP-D4, with estimated thermal terms, judges which minima off the path are so reached. But where such a minimum seemed deep enough to raise the barrier, and its way in lay within about 30 kJ/mol of that top, ωB97M-V at 25 °C settles it for all methods. Every method's barrier is along the path that is lowest by ωB97M-V, which needn't be its own lowest. Rates are Eyring's, with no tunnelling or recrossing. The continuum is that of pure water at 25 °C at every temperature, which is a rough stand-in for a hot or concentrated bath, and its own entropy is counted in the energy. Bringing molecules together costs a gas's entropy here, so a barrier from the separate reactants probably grows too fast with temperature, by roughly 15 kJ/mol in 100 K, and these rates give no reliable activation energy."}, "known_errors": "These calculations missed their check against measurements, in every method. On 31 measured rates of molecules in water, ωB97M-V's barriers are 13 kJ/mol (17%) off on average, which is over a hundredfold in rate. It orders 49 of 53 clearly different pairs of molecules' rates rightly, but its differences are about as far off as the measured ones are large. Against 19 etch rates of Si, Ge and their compounds, each taken as one site's barrier, it's 27 kJ/mol (30%) off, and orders only 16 of 21 clear pairs rightly, so it doesn't predict selectivities. Its 22 activation energies are 30 kJ/mol (51%) too low on average. No molecule tested an oxidation, fluoride's attack on Si, or any bond of Si or Ge but Si–O, and nothing tested HfO₂, ZrO₂, a low-k film or any III–V compound but AlN. For metals, ωB97M-V's barriers are 15 kJ/mol (29%) too low on average for eight exchanges on dissolved Al and Ga. Against nine etch rates of metals' oxides they are 44 (54%) too low, and order only 8 of 14 clear pairs rightly. In our own tests, three new searches in place of the one, with an earlier and less thorough way of following them up, moved 102 barriers by 4 kJ/mol (6%) on average, 13 of them by over 10, and by at most 26. Converging and vibrating the structures again in a triple-zeta basis on every atom moved 21 smaller cases' barriers by 1.2 kJ/mol (1.4%) on average, and by at most 4. The forces leave out the grid's response. Adding it, on a finer grid, moved 34 structures' free energies by 0.3 kJ/mol on average (0.4% of a typical barrier), and by at most 3.", "separate_reactants": {"about": "The zero of every level is the cluster alone at 1 mol/L, and the etchant together with its waters at 1 mol/L, each in the continuum. That leaves out the coming together of Br⁻ and H₃O⁺ from a dilute bath, whose free energy is +25 kJ/mol by ωB97M-V at 1 mol/L, from three waters round each. The cluster's form has NH₃(Al) and OH(Al) in place of the named form's NH₂(Al) and OH₂(Al), since none was found that is clearly lower by ωB97M-V. Its metal has taken up no more water there, so the other levels include any that it then binds.", "cluster": {"centre": "Al2", "centre's_charge": 1.56, "centre's_neighbours": [{"atoms": "Al2–N1", "group": "NH₃, which leaves", "length_ang": 1.962, "bond_order": 0.38, "charge": -0.83, "hydrogen_bonds_accepted": 0}, {"atoms": "Al2–O3", "group": "OH", "length_ang": 1.749, "bond_order": 0.64, "charge": -1.0, "hydrogen_bonds_accepted": 0, "angle_from_the_leaving_atom": 107}, {"atoms": "Al2–O4", "group": "OH", "length_ang": 1.744, "bond_order": 0.64, "charge": -1.0, "hydrogen_bonds_accepted": 0, "angle_from_the_leaving_atom": 100}, {"atoms": "Al2–O5", "group": "OH", "length_ang": 1.749, "bond_order": 0.64, "charge": -1.0, "hydrogen_bonds_accepted": 0, "angle_from_the_leaving_atom": 106}], "highest_filled_eV": -10.86, "lowest_empty_eV": 0.547}, "etchant_with_its_waters": {"molecules": "Br⁻ + H₃O⁺ + 2 H₂O", "highest_filled_eV": -9.061}}, "mechanism": "binding first: the metal takes a new group, beside its waters or in place of one, and the bond breaks afterwards", "lowest_path_found": [{"point": "the reactants' complex", "molecules": "AlH₉NO₄⁺ + Br⁻ + 2 H₂O", "free_energy_at_25_C_kJ_per_mol": {"ωB97M-V": -23.3, "PBE0-D3(BJ)": -20.3, "r²SCAN-D4": -23.9, "LC-ωPBE-D3(BJ)": -20.6, "ωB97M-V in C-PCM": -32.2}, "energy_without_thermal_terms_by_ωB97M-V_kJ_per_mol": -89.4, "centre": "Al2", "centre's_charge": 1.51, "centre's_neighbours": [{"atoms": "Al2–N5", "group": "NH₃, which leaves", "length_ang": 2.018, "bond_order": 0.36, "charge": -0.8, "hydrogen_bonds_accepted": 0}, {"atoms": "Al2–O1", "group": "OH", "length_ang": 1.775, "bond_order": 0.58, "charge": -0.94, "hydrogen_bonds_accepted": 1, "angle_from_the_leaving_atom": 90}, {"atoms": "Al2–O3", "group": "OH₂", "length_ang": 2.014, "bond_order": 0.33, "charge": -0.7, "hydrogen_bonds_accepted": 0, "angle_from_the_leaving_atom": 174}, {"atoms": "Al2–O4", "group": "OH", "length_ang": 1.758, "bond_order": 0.64, "charge": -0.99, "hydrogen_bonds_accepted": 0, "angle_from_the_leaving_atom": 91}, {"atoms": "Al2–O8", "group": "OH₂", "length_ang": 1.872, "bond_order": 0.41, "charge": -0.74, "hydrogen_bonds_accepted": 0, "angle_from_the_leaving_atom": 88}], "imaginary_modes_counted_as_real_per_cm": ["14i"]}, {"point": "saddle 1", "what": "Between the two ends of its descents, Al2–Br6 forms and H16 moves from O9 to O1.", "unstable_mode_per_cm": "474i", "that_mode_mostly_changes": ["O9–H16", "O1–H16"], "free_energy_at_25_C_kJ_per_mol": {"ωB97M-V": -1.2, "PBE0-D3(BJ)": -4.8, "r²SCAN-D4": -5.2, "LC-ωPBE-D3(BJ)": -0.2, "ωB97M-V in C-PCM": -16.3}, "energy_without_thermal_terms_by_ωB97M-V_kJ_per_mol": -57.9, "centre": "Al2", "centre's_charge": 1.53, "centre's_neighbours": [{"atoms": "Al2–N5", "group": "NH₃, which leaves", "length_ang": 1.935, "bond_order": 0.42, "charge": -0.83, "hydrogen_bonds_accepted": 0}, {"atoms": "Al2–O1", "group": "OH₂", "length_ang": 1.807, "bond_order": 0.48, "charge": -0.8, "hydrogen_bonds_accepted": 0, "angle_from_the_leaving_atom": 105}, {"atoms": "Al2–O3", "group": "OH", "length_ang": 1.748, "bond_order": 0.61, "charge": -0.94, "hydrogen_bonds_accepted": 1, "angle_from_the_leaving_atom": 110}, {"atoms": "Al2–O4", "group": "OH", "length_ang": 1.746, "bond_order": 0.61, "charge": -0.94, "hydrogen_bonds_accepted": 1, "angle_from_the_leaving_atom": 111}, {"atoms": "Al2–Br6", "group": "Br", "length_ang": 3.424, "bond_order": 0.16, "charge": -0.83, "hydrogen_bonds_accepted": 1, "angle_from_the_leaving_atom": 75}], "other_changing_bonds": [{"atoms": "O1–H16", "length_ang": 1.17, "bond_order": 0.45}, {"atoms": "O9–H16", "length_ang": 1.255, "bond_order": 0.38}]}, {"point": "intermediate 1", "what": "an intermediate with the bond whole, and a new group other than water on the metal", "molecules": "AlH₇NO₃Br + 3 H₂O", "free_energy_at_25_C_kJ_per_mol": {"ωB97M-V": -5.0, "PBE0-D3(BJ)": -3.9, "r²SCAN-D4": -3.7, "LC-ωPBE-D3(BJ)": -3.8, "ωB97M-V in C-PCM": -19.2}, "energy_without_thermal_terms_by_ωB97M-V_kJ_per_mol": -70.9, "centre": "Al2", "centre's_charge": 1.38, "centre's_neighbours": [{"atoms": "Al2–N5", "group": "NH₃, which leaves", "length_ang": 1.966, "bond_order": 0.4, "charge": -0.82, "hydrogen_bonds_accepted": 0}, {"atoms": "Al2–O1", "group": "OH₂", "length_ang": 1.935, "bond_order": 0.36, "charge": -0.73, "hydrogen_bonds_accepted": 0, "angle_from_the_leaving_atom": 90}, {"atoms": "Al2–O3", "group": "OH", "length_ang": 1.765, "bond_order": 0.6, "charge": -0.94, "hydrogen_bonds_accepted": 1, "angle_from_the_leaving_atom": 116}, {"atoms": "Al2–O4", "group": "OH", "length_ang": 1.763, "bond_order": 0.6, "charge": -0.93, "hydrogen_bonds_accepted": 1, "angle_from_the_leaving_atom": 117}, {"atoms": "Al2–Br6", "group": "Br", "length_ang": 2.668, "bond_order": 0.53, "charge": -0.63, "hydrogen_bonds_accepted": 0, "angle_from_the_leaving_atom": 86}]}, {"point": "saddle 2", "what": "Between the two ends of its descents, Al2–N5 breaks.", "unstable_mode_per_cm": "144i", "that_mode_mostly_changes": ["Al2–N5"], "free_energy_at_25_C_kJ_per_mol": {"ωB97M-V": 32.6, "PBE0-D3(BJ)": 36.2, "r²SCAN-D4": 37.1, "LC-ωPBE-D3(BJ)": 34.8, "ωB97M-V in C-PCM": 23.9}, "energy_without_thermal_terms_by_ωB97M-V_kJ_per_mol": -15.5, "centre": "Al2", "centre's_charge": 1.33, "centre's_neighbours": [{"atoms": "Al2–N5", "group": "NH₃, which leaves", "length_ang": 2.961, "bond_order": 0.11, "charge": -0.84, "hydrogen_bonds_accepted": 0}, {"atoms": "Al2–O1", "group": "OH₂", "length_ang": 1.826, "bond_order": 0.43, "charge": -0.76, "hydrogen_bonds_accepted": 0, "angle_from_the_leaving_atom": 75}, {"atoms": "Al2–O3", "group": "OH", "length_ang": 1.753, "bond_order": 0.59, "charge": -0.94, "hydrogen_bonds_accepted": 1, "angle_from_the_leaving_atom": 79}, {"atoms": "Al2–O4", "group": "OH", "length_ang": 1.742, "bond_order": 0.64, "charge": -0.99, "hydrogen_bonds_accepted": 0, "angle_from_the_leaving_atom": 74}, {"atoms": "Al2–Br6", "group": "Br", "length_ang": 2.387, "bond_order": 0.77, "charge": -0.48, "hydrogen_bonds_accepted": 0, "angle_from_the_leaving_atom": 176}]}, {"point": "the products' complex", "molecules": "AlH₃O₃Br⁻ + NH₄⁺ + 3 H₂O", "free_energy_at_25_C_kJ_per_mol": {"ωB97M-V": -15.8, "PBE0-D3(BJ)": -19.3, "r²SCAN-D4": -16.2, "LC-ωPBE-D3(BJ)": -16.2, "ωB97M-V in C-PCM": -30.9}, "energy_without_thermal_terms_by_ωB97M-V_kJ_per_mol": -77.3, "centre": "Al2", "centre's_charge": 1.35, "centre's_neighbours": [{"atoms": "Al2–N5", "group": "NH₄, which leaves", "length_ang": 3.771, "bond_order": 0, "charge": -0.62, "hydrogen_bonds_accepted": 0}, {"atoms": "Al2–O1", "group": "OH", "length_ang": 1.761, "bond_order": 0.58, "charge": -0.95, "hydrogen_bonds_accepted": 1}, {"atoms": "Al2–O3", "group": "OH", "length_ang": 1.757, "bond_order": 0.59, "charge": -0.95, "hydrogen_bonds_accepted": 1}, {"atoms": "Al2–O4", "group": "OH", "length_ang": 1.758, "bond_order": 0.58, "charge": -0.94, "hydrogen_bonds_accepted": 1}, {"atoms": "Al2–Br6", "group": "Br", "length_ang": 2.377, "bond_order": 0.79, "charge": -0.47, "hydrogen_bonds_accepted": 0}]}], "barrier": {"at_25_C_kJ_per_mol": {"ωB97M-V": 55.9, "PBE0-D3(BJ)": 56.6, "r²SCAN-D4": 61.0, "LC-ωPBE-D3(BJ)": 55.4, "ωB97M-V in C-PCM": 56.1}, "range_over_the_methods_kJ_per_mol": 5.6, "that_range_as_percent_of_ωB97M-V's_barrier": 10, "by_ωB97M-V_it_runs": "from the reactants' complex to saddle 2", "its_parts_by_ωB97M-V_kJ_per_mol": {"energy_in_a_vacuum": 47.3, "the_continuum": 26.5, "zero_point_energy": -12.3, "thermal_enthalpy": 4.7, "minus_T_times_entropy": -10.3}, "the_same_rise_by_the_structures'_B3LYP-D4_kJ_per_mol": 57.0}, "rates": [{"celsius": 25, "barrier_by_ωB97M-V_kJ_per_mol": 55.9, "log10_of_the_rate_per_second_with_1_mol_per_L_of_etchant_with_its_parts_together": {"ωB97M-V": 3.0, "PBE0-D3(BJ)": 2.9, "r²SCAN-D4": 2.1, "LC-ωPBE-D3(BJ)": 3.1, "ωB97M-V in C-PCM": 3.0}}, {"celsius": 80, "barrier_by_ωB97M-V_kJ_per_mol": 54.5, "log10_of_the_rate_per_second_with_1_mol_per_L_of_etchant_with_its_parts_together": {"ωB97M-V": 4.8, "PBE0-D3(BJ)": 4.7, "r²SCAN-D4": 4.1, "LC-ωPBE-D3(BJ)": 4.9, "ωB97M-V in C-PCM": 4.8}}], "another_path": {"mechanism": "direct: no adduct of the new group was found to lie on the path", "points": ["the reactants' complex", {"point": "saddle 3", "what": "Between the two ends of its descents, Al2–Br6 forms and Al2–N5 breaks.", "unstable_mode_per_cm": "164i", "that_mode_mostly_changes": ["Al2–N5"], "free_energy_at_25_C_kJ_per_mol": {"ωB97M-V": 33.5, "PBE0-D3(BJ)": 36.6, "r²SCAN-D4": 38.2, "LC-ωPBE-D3(BJ)": 34.9, "ωB97M-V in C-PCM": 22.3}, "energy_without_thermal_terms_by_ωB97M-V_kJ_per_mol": -12.9, "centre": "Al2", "centre's_charge": 1.33, "centre's_neighbours": [{"atoms": "Al2–N5", "group": "NH₃, which leaves", "length_ang": 2.91, "bond_order": 0.12, "charge": -0.84, "hydrogen_bonds_accepted": 0}, {"atoms": "Al2–O1", "group": "OH₂", "length_ang": 1.827, "bond_order": 0.42, "charge": -0.77, "hydrogen_bonds_accepted": 0, "angle_from_the_leaving_atom": 77}, {"atoms": "Al2–O3", "group": "OH", "length_ang": 1.74, "bond_order": 0.65, "charge": -0.98, "hydrogen_bonds_accepted": 0, "angle_from_the_leaving_atom": 78}, {"atoms": "Al2–O4", "group": "OH", "length_ang": 1.752, "bond_order": 0.59, "charge": -0.95, "hydrogen_bonds_accepted": 1, "angle_from_the_leaving_atom": 74}, {"atoms": "Al2–Br6", "group": "Br", "length_ang": 2.394, "bond_order": 0.76, "charge": -0.49, "hydrogen_bonds_accepted": 0, "angle_from_the_leaving_atom": 176}], "other_imaginary_modes_counted_as_real_per_cm": ["89i"]}, "the products' complex"], "barrier_at_25_C_kJ_per_mol": {"ωB97M-V": 56.8, "PBE0-D3(BJ)": 56.9, "r²SCAN-D4": 62.1, "LC-ωPBE-D3(BJ)": 55.5, "ωB97M-V in C-PCM": 54.5}}, "net_reaction": {"about": "That bond's reaction with the neutral reagent, between separate molecules in the continuum with no explicit water, each at 1 mol/L but for water, which is pure. The form of [NH2][Al]([OH])([OH])<-[OH2] that is used has NH₃(Al) and OH(Al) in place of the named form's NH₂(Al) and OH₂(Al), since none was found that is clearly lower by ωB97M-V. Against eight measured equilibria, ωB97M-V's net reactions are 28 kJ/mol (109%) too favourable for the four in which HF replaces a borate's OH, and 6 (47%) off on average for the rest.", "smiles": "Br + [NH2][Al]([OH])([OH])<-[OH2] >> N + [OH][Al]([OH])(<-[OH2])[Br]", "free_energy_at_25_C_kJ_per_mol": {"ωB97M-V": -11.6, "PBE0-D3(BJ)": -12.8, "r²SCAN-D4": -9.6, "LC-ωPBE-D3(BJ)": -8.8, "CCSD(T)": -11.2, "ωB97M-V in C-PCM": -8.4}, "energy_without_thermal_terms_by_ωB97M-V_kJ_per_mol": -14.5}, "starts_in_the_search": 10115, "series": ["Al(OH)₂(H₂O) bound to an element of group V, in which what changes is the group that leaves", "M(OH)₂(H₂O)–NH₂, in which what changes is the element M", "Al(OH)₂(H₂O)–NH₂ with each etchant"], "structures_ang": {"the separate cluster": ["N 0.044 1.332 0.649", "Al 0.070 -0.486 -0.088", "O 0.920 -0.395 -1.613", "O 0.984 -1.314 1.146", "O -1.597 -1.011 -0.168", "H -0.471 1.987 0.052", "H -0.399 1.371 1.574", "H 0.423 -0.130 -2.399", "H 1.140 -2.263 1.052", "H 0.987 1.721 0.762", "H -2.101 -0.812 -0.968"], "the reactants' complex": ["O -1.354 0.132 -1.163", "Al 0.197 -0.668 -0.841", "O -0.745 -2.337 -0.221", "O 1.160 -1.528 -2.034", "N 1.173 1.048 -1.262", "Br 0.240 -3.112 2.729", "O 0.438 1.768 1.997", "O 0.846 -0.531 0.910", "O -1.653 2.314 0.385", "H -2.143 -0.415 -1.051", "H -0.508 -2.749 0.654", "H 2.184 0.978 -1.112", "H 1.051 -2.484 -2.110", "H 1.044 1.305 -2.245", "H 0.850 1.849 -0.711", "H 0.125 1.722 2.913", "H -0.349 2.057 1.458", "H -0.853 -3.065 -0.856", "H 0.720 -1.269 1.564", "H 0.718 0.354 1.407", "H -1.583 1.534 -0.235", "H -1.556 3.098 -0.175"], "saddle 1": ["O 0.874 -0.372 1.290", "Al -0.472 -0.809 0.166", "O -1.684 0.440 0.327", "O 0.348 -1.029 -1.360", "N -1.149 -2.496 0.829", "Br -2.969 -1.704 -1.998", "O -0.527 2.892 0.362", "O 2.235 0.838 -1.873", "O 1.867 1.728 0.616", "H -0.436 -3.233 0.880", "H -2.432 0.318 -0.281", "H 2.117 1.497 -0.326", "H -0.260 -1.232 -2.090", "H -1.882 -2.823 0.182", "H -1.576 -2.430 1.760", "H 1.400 0.641 1.034", "H -1.034 2.036 0.356", "H -0.844 3.373 1.141", "H 3.079 0.393 -2.039", "H 1.567 0.108 -1.762", "H 0.735 -0.425 2.249", "H 1.042 2.290 0.536"], "intermediate 1": ["O 0.628 -0.486 1.204", "Al -0.834 -0.821 -0.018", "O -1.721 0.611 0.506", "O 0.301 -0.928 -1.363", "N -1.238 -2.485 0.948", "Br -2.831 -1.489 -1.657", "O -0.393 2.967 0.525", "O 2.390 0.668 -1.903", "O 1.991 1.624 0.631", "H -0.723 -2.590 1.829", "H -2.591 0.717 0.097", "H 2.247 1.395 -0.297", "H -0.117 -1.148 -2.207", "H -1.010 -3.308 0.379", "H -2.235 -2.569 1.175", "H 1.207 0.337 1.002", "H -0.584 3.420 -0.310", "H -0.924 2.125 0.492", "H 3.181 0.115 -1.990", "H 1.641 0.032 -1.732", "H 0.400 -0.421 2.146", "H 1.215 2.233 0.543"], "saddle 2": ["O 0.067 -1.254 -0.334", "Al -0.070 -0.842 1.440", "O -1.360 0.324 1.658", "O 1.494 -0.641 2.178", "N 1.103 1.574 0.194", "Br -0.880 -2.869 2.407", "O -1.281 0.064 -2.090", "O 2.488 -1.578 -1.282", "O -2.256 1.865 -0.344", "H 0.993 -1.398 -0.706", "H -2.083 0.070 2.248", "H 1.826 1.374 -0.501", "H 1.907 0.159 1.817", "H 1.393 2.429 0.673", "H 0.260 1.814 -0.331", "H -1.975 1.322 0.443", "H -1.993 -0.466 -2.480", "H -1.734 0.759 -1.539", "H 2.672 -2.490 -1.558", "H 3.131 -1.399 -0.576", "H -0.482 -0.751 -1.035", "H -3.220 1.935 -0.282"], "the products' complex": ["O 0.837 2.037 0.245", "Al 0.420 1.264 1.772", "O -1.233 0.677 1.866", "O 1.414 -0.173 1.968", "N 0.760 0.188 -1.827", "Br 0.820 2.806 3.535", "O 1.017 -1.984 0.028", "O -2.052 -0.171 -2.200", "O -1.737 -1.427 0.195", "H 0.428 2.888 0.034", "H -1.947 1.328 1.819", "H 1.382 0.373 -2.619", "H 2.362 -0.047 2.118", "H -0.227 0.101 -2.150", "H 1.025 -0.698 -1.356", "H 0.821 0.962 -1.116", "H 1.232 -1.380 0.792", "H 1.506 -2.806 0.181", "H -2.356 -0.810 -2.862", "H -2.030 -0.674 -1.342", "H -1.611 -0.663 0.816", "H -0.830 -1.791 0.103"], "saddle 3": ["O 0.495 -0.506 -0.550", "Al 0.205 -0.232 1.232", "O 1.731 -0.079 2.053", "O -1.127 0.880 1.479", "N 1.141 2.369 0.321", "Br -0.730 -2.316 1.947", "O -1.562 -0.363 -2.095", "O 2.095 -2.441 -1.298", "O -3.239 0.421 -0.130", "H 1.110 -1.250 -0.842", "H 1.960 -0.772 2.687", "H 2.043 1.970 0.052", "H -0.823 1.768 1.226", "H 1.350 3.146 0.952", "H 0.747 2.782 -0.527", "H -2.505 0.580 0.526", "H -1.506 0.354 -2.746", "H -2.262 -0.080 -1.445", "H 3.021 -2.233 -1.092", "H 1.908 -3.250 -0.794", "H -0.289 -0.444 -1.201", "H -3.763 -0.304 0.244"]}, "run_times": ["search by a learned potential (OrbMol-v2) plus a model of solvation, 9 runs (11 to 22 atoms): 48 to 1,010 s each on 16 vCPUs (AMD EPYC, Intel Xeon).", "convergence of saddles, with the descents to their ends, by B3LYP-D4 in C-PCM water, in PySCF, 4 runs (22 atoms): 333 to 988 s each on 8 vCPUs (AMD EPYC).", "relaxation of the lowest candidates by B3LYP-D4 in C-PCM water, in PySCF, 3 runs (22 atoms): 279 to 359 s each on 8 vCPUs (AMD EPYC).", "vibrations by B3LYP-D4 in C-PCM water, in PySCF, 6 runs (22 atoms): 508 to 682 s each on 16 vCPUs (AMD EPYC, Intel Xeon).", "def2-TZVPD single points in PySCF, in four functionals in SMD water, and in ωB97M-V also in C-PCM and a vacuum, 12 runs (2 to 22 atoms): 14 to 653 s each on 4 vCPUs (AMD EPYC, Intel Xeon).", "relaxation of the lowest candidates by B3LYP-D4 in C-PCM water, in PySCF, 5 runs (2 to 11 atoms): 16 to 160 s each on 4 vCPUs (AMD EPYC, Intel Xeon).", "vibrations by B3LYP-D4 in C-PCM water, in PySCF, 5 runs (2 to 11 atoms): 7 to 268 s each on 4 vCPUs (AMD EPYC, Intel Xeon).", "search by a learned potential (OrbMol-v2) plus a model of solvation, 3 runs (2 to 9 atoms): 14 to 210 s each on 4 vCPUs (AMD EPYC, Intel Xeon)."]}